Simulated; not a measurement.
{"formula": "Ni2ZnGe", "space_group": "Fm-3m", "property": "surface energy and work function", "of": {"face": "(1 1 0)", "termination": "Ni2ZnGe, with Ni2ZnGe at 2.03 Å beneath it as cut"}, "method": {"name": "r²SCAN on a slab", "program": "dft", "known_error": "In our r²SCAN tests, work functions were 0.2 eV too low on average and up to 0.7 (37 faces of 16 crystals), and five elements' mean surface energies within 21% of measurement; compounds' are untested."}, "notes": ["The slab has no spin, so any moment that Ni would take up at the face is left out.", "The surface stress is rough: in our test on one face of a metal, it went from 0.8 to 1.9 N/m with the mesh and the thickness.", "The cut breaks 17.2 Ni–Ge (2.48 Å), 17.2 Ni–Ni (2.87 Å), 17.2 Ni–Zn (2.48 Å) and 17.2 Zn–Ge (2.87 Å) bonds per nm², for the two new faces together.", "The slab is bare and stoichiometric. A learned potential (PET-OMat) chose its cut and starting positions, from which r²SCAN relaxed it. A reconstruction may have been missed, and no other thickness was tried."], "values": {"surface_energy_J_per_m2": 1.15, "work_function_eV": 4.79, "tensile_surface_stress_averaged_over_directions_N_per_m": 3.8, "outer_atoms_move_out_from_slab_middle_A": {"Ni": -0.12, "Zn": 0.19, "Ge": 0.09}}, "structure": {"cell": {"a": 5.736}, "sites": [["Ni", "8c", 0.25, 0.25, 0.25], ["Zn", "4a", 0, 0, 0], ["Ge", "4b", 0.5, 0.5, 0.5]], "relaxed_in": "r²SCAN", "starting_structure": "a calculated one from the Materials Project", "slab": {"atoms": 28, "thickness_A": 14.2, "surface_cell": {"a": 4.06, "b": 5.74, "gamma": 90.0}}}, "ground_state": {"method": "r²SCAN", "program": "dft", "energy_above_hull_meV_per_atom": 49, "magnetic_order": "none"}, "run_times": {"this_property": ["The learned potential PET-OMat, first guess at the structure, which DFT may not use (4 atoms): 9 s on 4 vCPUs (AMD EPYC).", "The learned potential PET-OMat, screening and relaxations of candidate slabs, 3 runs (at most 112 atoms): from 29 s (1 face) to 78 s (7 faces) on 16 vCPUs, summing to 2.4 min.", "r²SCAN relaxation in a fixed cell (28 atoms, 63 k-points, cell with vacuum, 4 steps): 88 s on 4 vCPUs (Intel Xeon Platinum 8488C).", "r²SCAN single point (28 atoms, 140 k-points, cell with vacuum): 72 s on 16 vCPUs (AMD EPYC).", "r²SCAN single point (4 atoms, 4,480 k-points): 41 s on 4 vCPUs (Intel Xeon 6975P-C).", "r²SCAN relaxation in a fixed cell, 6 runs (cell with vacuum): from 18 s (20 atoms, 81 k-points, 5 steps) to 88 s (40 atoms, 54 k-points, 4 steps) on 16 vCPUs (AMD EPYC), summing to 4.6 min.", "r²SCAN single point, 7 runs: from 21 s (20 atoms, 196 k-points, cell with vacuum) to 1.9 min (40 atoms, 112 k-points, cell with vacuum) on 16 vCPUs (AMD EPYC), summing to 6.3 min.", "r²SCAN single point, 3 runs: from 38 s (4 atoms, 3,920 k-points) to 63 s (8 atoms, 2,300 k-points) on 4 vCPUs (AMD EPYC), summing to 2.3 min.", "Together these used 4.2 vCPU-hours.", "These runs were for 7 cuts of its faces together."]}}